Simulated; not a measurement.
{"formula": "TiFeGa2", "space_group": "P4/mmm", "property": "magnetic ground state among collinear orders", "method": {"name": "r²SCAN", "program": "dft", "known_error": "On metals of V to Ni other than oxides and halides in our tests, it told rightly whether a magnet has a net moment or is an antiferromagnet in 82 of 96, made strong magnets' net moments 14% too large on average, and gave moments to 13 of 22 that have no magnetic order. Its competing phases and elements may have used any of our builds. Put on one zero, their energies agreed within 0.13 meV per atom in nine of ten, but about one magnetic run in fifty ended in another state."}, "notes": ["The moments are spins alone, and a site's is that within a sphere whose radius is about 0.4 of its atom's shortest bond.", "r²SCAN puts the magnetic metals Cr, Fe and Co too low in energy beside many of their compounds, so one that has been made can seem unstable, most of all where that element is among its competing phases.", "Plain r²SCAN's moments in the antiferromagnetic metals that we tested were about right where the measured ones are large, but 1 to 2 μB too high where those are about 2 μB or less. Plain r²SCAN also gives moments, small or large, to many metals that have no magnetic order."], "caution": "Some of these results are doubtful; see the notes after them.", "values": {"magnetic_order": "antiferromagnetic", "kind_of_order_is_decided_in_this_method": true, "net_moment_μB_per_formula_unit": 0.0, "site_moments_μB": {"Fe": [2.79, -2.79]}, "list_of_orders": [{"order": "the ground state's order (spins opposed in all of the Fe–Fe pairs at 3.84 Å and all at 3.90 Å)", "energy_meV_per_magnetic_atom": -56}, {"order": "spins opposed in half of the Fe–Fe pairs at 3.84 Å and all at 3.90 Å", "energy_meV_per_magnetic_atom": -40}, {"order": "spins opposed in half of the Fe–Fe pairs at 3.84 Å and none at 3.90 Å", "energy_meV_per_magnetic_atom": -31}, {"order": "parallel spins", "energy_meV_per_magnetic_atom": 0}]}, "structure": {"cell": {"a": 3.843, "c": 3.885}, "sites": [["Ti", "1a", 0, 0, 0], ["Fe", "1c", 0.5, 0.5, 0], ["Ga", "2e", 0, 0.5, 0.5]], "relaxed_in": "r²SCAN", "starting_structure": "a calculated one from the Alexandria database"}, "ground_state": {"method": "r²SCAN", "program": "dft", "energy_above_hull_meV_per_atom": 15}, "notes_on_the_results": {"notes": ["By their coarse meshes of k-points, the list's energies can be several meV off.", "Spins are opposed in all of the Fe–Fe pairs at 3.84 Å and in all at 3.88 Å. The spins form alternating (111) layers, 2.2 Å apart.", "This is the lowest state found from seven collinear starts. The list's distances and energies, per Fe, are from rougher runs with fewer k-points, on the structure relaxed from parallel spins. With the two compared states relaxed and with the full k-points, this state lies 53 meV per Fe below parallel spins. The list leaves out further states, from +15.8 up."]}}